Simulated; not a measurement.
{"formula": "YBi7Ti6O24", "space_group": "P1", "property": "band gap under pressure", "method": {"name": "r²SCAN, from cells of slightly less and more volume with the shape and atoms relaxed, at 0 K", "program": "dft", "known_error": "In our tests of r²SCAN on nine mostly stiff crystals without moments, the gap's dE/d ln V was on average 1.0 eV from the measured one and its dE/dP 7 meV per GPa, though a soft crystal's error per GPa can be many times that."}, "notes": ["The slopes leave out spin–orbit coupling, which can change them."], "caution": "Some of these results are doubtful; see the notes after them.", "values": {"gap_slope_with_pressure_meV_per_GPa": 0.7, "gap_slope_with_log_volume_eV": -0.06, "least_direct_gap_slope_with_log_volume_eV": -1.61, "hydrostatic_bulk_modulus_GPa": 86.0}, "structure": {"cell": {"a": 5.376, "b": 5.434, "c": 16.879, "alpha": 80.74, "beta": 89.97, "gamma": 89.63}, "sites": [["Y", "1a", 0.0004, -0.0004, 0.0001], ["Bi", "1a", 0.0031, 0.1528, 0.7384], ["Bi", "1a", 0.0151, 0.8895, 0.2868], ["Bi", "1a", 0.4695, 0.3913, 0.2865], ["Bi", "1a", 0.4803, 0.6511, 0.737], ["Bi", "1a", 0.4812, 0.496, 0.0061], ["Bi", "1a", 0.5097, 0.7985, 0.441], ["Bi", "1a", 0.9759, 0.297, 0.4407], ["Ti", "1a", 0.4987, 0.8991, 0.1249], ["Ti", "1a", 0.496, 0.167, 0.6124], ["Ti", "1a", 0.4981, 0.0245, 0.8804], ["Ti", "1a", 0.979, 0.5262, 0.881], ["Ti", "1a", 0.9836, 0.3949, 0.1244], ["Ti", "1a", 0.9854, 0.6673, 0.6123], ["O", "1a", 0.0588, 0.3339, 0.2295], ["O", "1a", 0.0566, 0.5403, 0.7667], ["O", "1a", 0.1868, 0.7741, 0.9059], ["O", "1a", 0.1949, 0.6782, 0.0869], ["O", "1a", 0.2138, 0.3686, 0.6328], ["O", "1a", 0.2334, 0.5689, 0.3679], ["O", "1a", 0.2486, 0.0692, 0.3676], ["O", "1a", 0.2649, 0.8692, 0.6322], ["O", "1a", 0.2684, 0.1682, 0.0901], ["O", "1a", 0.2681, 0.2589, 0.9034], ["O", "1a", 0.4205, 0.0412, 0.766], ["O", "1a", 0.4232, 0.8295, 0.2304], ["O", "1a", 0.5322, 0.2167, 0.5093], ["O", "1a", 0.5817, 0.9156, 0.9947], ["O", "1a", 0.6801, 0.5737, 0.1242], ["O", "1a", 0.6821, 0.7023, 0.8637], ["O", "1a", 0.7289, 0.3995, 0.6488], ["O", "1a", 0.7331, 0.5703, 0.3676], ["O", "1a", 0.7498, 0.8982, 0.6498], ["O", "1a", 0.7502, 0.0702, 0.3682], ["O", "1a", 0.7893, 0.0787, 0.1233], ["O", "1a", 0.7889, 0.201, 0.8668], ["O", "1a", 0.909, 0.415, 0.9946], ["O", "1a", 0.9475, 0.7187, 0.5093]], "relaxed_in": "r²SCAN", "starting_structure": "a guess, made by putting other elements into another crystal's structure, and relaxing or resizing it with learned potentials"}, "ground_state": {"method": "r²SCAN", "program": "dft", "energy_above_hull_meV_per_atom": 1, "band_gap_eV": 2.63, "band_gap_with_spin_orbit_eV": 2.54, "magnetic_order": "none"}, "notes_on_the_results": {"notes": ["With 2% less and more volume (steps of 0.02 in ln V), and the shape and atoms relaxed, the pressure changes by +1.86 and −1.58 GPa, which is a bulk modulus of 86.0 GPa. Each 1% of volume changes a by 0.18%, b by 0.30% and c by 0.49%, and the angles too.", "The r²SCAN gap changes by −2 meV when squeezed and by −5 meV when stretched, so dE/d ln V is −0.06 eV and dE/dP is 0.7 meV per GPa. The two sides differ, so that slope is rough.", "The least direct gap changes by +31 meV when squeezed and by −33 meV when stretched, so its dE/d ln V is −1.61 eV and its dE/dP is 18.7 meV per GPa.", "A slope of under 1 eV in the volume is within the method's error, so even its sign is unsure.", "The remaining notes are on the crystal's structure and ground state.", "Without spin–orbit coupling, a wide gap in r²SCAN of an oxide of Bi is typically within about 10% of the measured edge of absorption."]}, "run_times": {"this_property": ["r²SCAN relaxation in a fixed cell, 11 runs (38 atoms, 84 k-points): from 3.0 min (1 step) to 11 min (9 steps) on 16 vCPUs, summing to 79 min.", "r²SCAN single point with band energies, 3 runs (38 atoms, 24 k-points, bands at 50 k-points): 48 to 72 s each on 16 vCPUs (Intel Xeon), summing to 3.1 min.", "Together these used 22 vCPU-hours."]}}